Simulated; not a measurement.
{"material": "amorphous Si₀.₉Sn₀.₁O₂ on GaN", "family": "amorphous insulators on GaN and silicon carbide", "design": {"channel": "GaN", "host": "Si", "guest": "Sn", "share": 0.1, "nitrogen": 0}, "what": "one periodic stack of amorphous Si₀.₉Sn₀.₁O₂ and GaN(0001), with two interfaces", "formula": "Ga120Sn4H18N120O89Si36", "method": "Quenched from the melt with the learned potential PET-MAD, and partly relaxed in r²SCAN with the channel's inner planes held. The barriers use this stack's line-up, HSE06 edges for the channel, and dielectric-dependent PBE0 edges for the vibrating glass. The channel is two mirrored halves, whose backs are capped with hydrogen and face each other across a gap.", "check_against_measurements": {"summary": "Barriers for holes were compared with 18 photoemission values from three groups, mostly of simple oxides on GaN. A change of insulator within one group's values was 0.63 eV off, against 1.03 eV for predicting no change, but among the metal oxides alone it was hardly better than predicting no change. Barriers for electrons failed the same check (1.6 eV off, no better than no change), and oxynitrides, the interface's own dipole and the other properties are unchecked.", "properties": {"barrier for holes": {"bar": "missed, with an error in a change of 0.63 eV, where 0.5 was allowed and predicting no change gives 1.03", "least_change_taken_as_resolved": "0.65 eV"}}, "failed": {"barrier for electrons": "an error in a change of 1.63 eV, against a bar of 0.50 and 1.60 for predicting no change"}}, "known_limit": "Against 12 measured cases on GaN and SiC, ten of this method's conduction edges were within about 0.8 eV, as often high as low. MgO's was about 3 eV too low, and that of an oxide of Al and Ti 1.5 eV too high. So a change in the barrier for electrons between insulators was no better than predicting none.", "caveats": ["By our own rule, a cell is partly crystallised if its cations' strongest Bragg peak is over half a perfect crystal's. Glassy ones have 0.15 to 0.4 of it, and some lie between.", "The hybrid's gaps of these glasses can miss those of real films by about 2 eV either way. Silica's is 9.9 eV against a measured 8.9 (Afanas'ev and Stesmans, 2000), and MgO's barriers on GaN are 2.3 eV for holes and 0.1 for electrons, against a measured 1.2 and 2.8 (Supardan and colleagues, 2019)."], "against_photoemission": "This very pair wasn't compared. In the check's SiO₂ on GaN, the barrier for holes is within 0.1 eV of the median of 2 series of measurements (whose values span 1.2 eV). This design may miss by another amount.", "quench_ps": 13.8, "partly_crystallised": false, "strongest_bragg_peak_of_the_cations": 0.251, "barriers_ev": {"electrons": 4.012, "holes": 2.354}, "r2scan_gap_at_one_k_point_ev": 0.896, "largest_force_left_ev_angstrom": 0.096, "structure_from_learned_potential": {"lattice_angstrom": [[9.567, 5.524, 0.0], [-9.567, 5.524, 0.0], [0.0, 0.0, 48.337]], "sites_fractional": [["Ga", 0.9816, 0.4866, 0.5816], ["Ga", 0.168, 0.8476, 0.5831], ["Ga", 0.9923, 0.0096, 0.5796], ["Ga", 0.1678, 0.3409, 0.581], ["Ga", 0.3301, 0.6682, 0.5749], ["Ga", 0.335, 0.1716, 0.5844], ["Ga", 0.5032, 0.5044, 0.5787], ["Ga", 0.6633, 0.8292, 0.581], ["Ga", 0.4993, 0.9995, 0.5793], ["Ga", 0.6727, 0.3412, 0.5824], ["Ga", 0.8306, 0.6713, 0.5798], ["Ga", 0.8398, 0.1698, 0.5817], ["N", 0.1577, 0.667, 0.5719], ["N", 0.3357, 0.0072, 0.5674], ["N", 0.167, 0.1705, 0.5692], ["N", 0.3334, 0.5031, 0.5664], ["N", 0.4987, 0.831, 0.5659], ["N", 0.5026, 0.3335, 0.5676], ["N", 0.6657, 0.6684, 0.5653], ["N", 0.8243, 0.997, 0.5661], ["N", 0.6698, 0.1698, 0.5693], ["N", 0.8317, 0.5062, 0.5665], ["N", 0.9999, 0.8424, 0.5683], ["N", 0.0006, 0.337, 0.5662], ["Ga", 0.1634, 0.6667, 0.5272], ["Ga", 0.3338, 0.002, 0.5274], ["Ga", 0.1676, 0.167, 0.5277], ["Ga", 0.3334, 0.4989, 0.526], ["Ga", 0.502, 0.8342, 0.5259], ["Ga", 0.5006, 0.3323, 0.5275], ["Ga", 0.6668, 0.6672, 0.5262], ["Ga", 0.832, 0.9994, 0.5265], ["Ga", 0.668, 0.1679, 0.5278], ["Ga", 0.8321, 0.5003, 0.5267], ["Ga", 0.9997, 0.8346, 0.5274], ["Ga", 0.9998, 0.3334, 0.5267], ["N", 0.0, 0.5, 0.5135], ["N", 0.1667, 0.8333, 0.5135], ["N", 0.0, 0.0, 0.5135], ["N", 0.1667, 0.3333, 0.5135], ["N", 0.3333, 0.6667, 0.5135], ["N", 0.3333, 0.1667, 0.5135], ["N", 0.5, 0.5, 0.5135], ["N", 0.6667, 0.8333, 0.5135], ["N", 0.5, 0.0, 0.5135], ["N", 0.6667, 0.3333, 0.5135], ["N", 0.8333, 0.6667, 0.5135], ["N", 0.8333, 0.1667, 0.5135], ["Ga", 0.0, 0.5, 0.473], ["Ga", 0.1667, 0.8333, 0.473], ["Ga", 0.0, 0.0, 0.473], ["Ga", 0.1667, 0.3333, 0.473], ["Ga", 0.3333, 0.6667, 0.473], ["Ga", 0.3333, 0.1667, 0.473], ["Ga", 0.5, 0.5, 0.473], ["Ga", 0.6667, 0.8333, 0.473], ["Ga", 0.5, 0.0, 0.473], ["Ga", 0.6667, 0.3333, 0.473], ["Ga", 0.8333, 0.6667, 0.473], ["Ga", 0.8333, 0.1667, 0.473], ["N", 0.1667, 0.6667, 0.4598], ["N", 0.3333, 1.0, 0.4598], ["N", 0.1667, 0.1667, 0.4598], ["N", 0.3333, 0.5, 0.4598], ["N", 0.5, 0.8333, 0.4598], ["N", 0.5, 0.3333, 0.4598], ["N", 0.6667, 0.6667, 0.4598], ["N", 0.8333, 1.0, 0.4598], ["N", 0.6667, 0.1667, 0.4598], ["N", 0.8333, 0.5, 0.4598], ["N", 0.0, 0.8333, 0.4598], ["N", 1.0, 0.3333, 0.4598], ["Ga", 0.1667, 0.6667, 0.4193], ["Ga", 0.3333, 1.0, 0.4193], ["Ga", 0.1667, 0.1667, 0.4193], ["Ga", 0.3333, 0.5, 0.4193], ["Ga", 0.5, 0.8333, 0.4193], ["Ga", 0.5, 0.3333, 0.4193], ["Ga", 0.6667, 0.6667, 0.4193], ["Ga", 0.8333, 1.0, 0.4193], ["Ga", 0.6667, 0.1667, 0.4193], ["Ga", 0.8333, 0.5, 0.4193], ["Ga", 0.0, 0.8333, 0.4193], ["Ga", 1.0, 0.3333, 0.4193], ["N", 0.0, 0.5, 0.406], ["N", 0.1667, 0.8333, 0.406], ["N", 0.0, 0.0, 0.406], ["N", 0.1667, 0.3333, 0.406], ["N", 0.3333, 0.6667, 0.406], ["N", 0.3333, 0.1667, 0.406], ["N", 0.5, 0.5, 0.406], ["N", 0.6667, 0.8333, 0.406], ["N", 0.5, 0.0, 0.406], ["N", 0.6667, 0.3333, 0.406], ["N", 0.8333, 0.6667, 0.406], ["N", 0.8333, 0.1667, 0.406], ["Ga", 0.0, 0.5, 0.3655], ["Ga", 0.1667, 0.8333, 0.3655], ["Ga", 0.0, 0.0, 0.3655], ["Ga", 0.1667, 0.3333, 0.3655], ["Ga", 0.3333, 0.6667, 0.3655], ["Ga", 0.3333, 0.1667, 0.3655], ["Ga", 0.5, 0.5, 0.3655], ["Ga", 0.6667, 0.8333, 0.3655], ["Ga", 0.5, 0.0, 0.3655], ["Ga", 0.6667, 0.3333, 0.3655], ["Ga", 0.8333, 0.6667, 0.3655], ["Ga", 0.8333, 0.1667, 0.3655], ["N", 0.1667, 0.6667, 0.3523], ["N", 0.3333, 1.0, 0.3523], ["N", 0.1667, 0.1667, 0.3523], ["N", 0.3333, 0.5, 0.3523], ["N", 0.5, 0.8333, 0.3523], ["N", 0.5, 0.3333, 0.3523], ["N", 0.6667, 0.6667, 0.3523], ["N", 0.8333, 1.0, 0.3523], ["N", 0.6667, 0.1667, 0.3523], ["N", 0.8333, 0.5, 0.3523], ["N", 0.0, 0.8333, 0.3523], ["N", 1.0, 0.3333, 0.3523], ["H", 0.3333, 1.0, 0.3312], ["H", 0.1667, 0.1667, 0.3312], ["H", 0.3333, 0.5, 0.3312], ["H", 0.5, 0.8333, 0.3312], ["H", 0.6667, 0.6667, 0.3312], ["H", 0.6667, 0.1667, 0.3312], ["H", 0.8333, 0.5, 0.3312], ["H", 0.0, 0.8333, 0.3312], ["H", 1.0, 0.3333, 0.3312], ["Ga", 0.9966, 0.4991, 0.9972], ["Ga", 0.1692, 0.8367, 0.9994], ["Ga", 0.9982, 0.9994, 0.0024], ["Ga", 0.1662, 0.3339, 0.9992], ["Ga", 0.3339, 0.665, 0.0055], ["Ga", 0.3276, 0.1659, 0.9974], ["Ga", 0.5056, 0.5006, 0.998], ["Ga", 0.6691, 0.8327, 0.0008], ["Ga", 0.5, 0.0019, 0.0001], ["Ga", 0.6761, 0.3314, 0.9967], ["Ga", 0.837, 0.669, 0.9976], ["Ga", 0.8336, 0.1655, 0.0024], ["N", 0.1664, 0.6665, 0.0122], ["N", 0.3329, 0.0034, 0.0133], ["N", 0.1648, 0.168, 0.014], ["N", 0.3394, 0.5019, 0.0137], ["N", 0.4995, 0.8328, 0.0134], ["N", 0.5027, 0.3296, 0.0106], ["N", 0.6705, 0.6671, 0.0133], ["N", 0.8315, 0.9963, 0.0163], ["N", 0.6653, 0.1635, 0.0141], ["N", 0.8337, 0.5008, 0.0128], ["N", 0.0048, 0.8342, 0.014], ["N", 0.0032, 0.3379, 0.0134], ["Ga", 0.1645, 0.6663, 0.0534], ["Ga", 0.3329, 0.0012, 0.0531], ["Ga", 0.1668, 0.1668, 0.0535], ["Ga", 0.3347, 0.4989, 0.054], ["Ga", 0.5017, 0.8349, 0.054], ["Ga", 0.5009, 0.3321, 0.0517], ["Ga", 0.668, 0.6666, 0.053], ["Ga", 0.8333, 0.9995, 0.0548], ["Ga", 0.6665, 0.167, 0.0536], ["Ga", 0.8328, 0.4999, 0.0525], ["Ga", 0.0, 0.8328, 0.0535], ["Ga", 0.0011, 0.3345, 0.0532], ["N", 0.0, 0.5, 0.067], ["N", 0.1667, 0.8333, 0.067], ["N", 0.0, 0.0, 0.067], ["N", 0.1667, 0.3333, 0.067], ["N", 0.3333, 0.6667, 0.067], ["N", 0.3333, 0.1667, 0.067], ["N", 0.5, 0.5, 0.067], ["N", 0.6667, 0.8333, 0.067], ["N", 0.5, 0.0, 0.067], ["N", 0.6667, 0.3333, 0.067], ["N", 0.8333, 0.6667, 0.067], ["N", 0.8333, 0.1667, 0.067], ["Ga", 0.0, 0.5, 0.1075], ["Ga", 0.1667, 0.8333, 0.1075], ["Ga", 0.0, 0.0, 0.1075], ["Ga", 0.1667, 0.3333, 0.1075], ["Ga", 0.3333, 0.6667, 0.1075], ["Ga", 0.3333, 0.1667, 0.1075], ["Ga", 0.5, 0.5, 0.1075], ["Ga", 0.6667, 0.8333, 0.1075], ["Ga", 0.5, 0.0, 0.1075], ["Ga", 0.6667, 0.3333, 0.1075], ["Ga", 0.8333, 0.6667, 0.1075], ["Ga", 0.8333, 0.1667, 0.1075], ["N", 0.1667, 0.6667, 0.1207], ["N", 0.3333, 1.0, 0.1207], ["N", 0.1667, 0.1667, 0.1207], ["N", 0.3333, 0.5, 0.1207], ["N", 0.5, 0.8333, 0.1207], ["N", 0.5, 0.3333, 0.1207], ["N", 0.6667, 0.6667, 0.1207], ["N", 0.8333, 1.0, 0.1207], ["N", 0.6667, 0.1667, 0.1207], ["N", 0.8333, 0.5, 0.1207], ["N", 0.0, 0.8333, 0.1207], ["N", 1.0, 0.3333, 0.1207], ["Ga", 0.1667, 0.6667, 0.1612], ["Ga", 0.3333, 1.0, 0.1612], ["Ga", 0.1667, 0.1667, 0.1612], ["Ga", 0.3333, 0.5, 0.1612], ["Ga", 0.5, 0.8333, 0.1612], ["Ga", 0.5, 0.3333, 0.1612], ["Ga", 0.6667, 0.6667, 0.1612], ["Ga", 0.8333, 1.0, 0.1612], ["Ga", 0.6667, 0.1667, 0.1612], ["Ga", 0.8333, 0.5, 0.1612], ["Ga", 0.0, 0.8333, 0.1612], ["Ga", 1.0, 0.3333, 0.1612], ["N", 0.0, 0.5, 0.1744], ["N", 0.1667, 0.8333, 0.1744], ["N", 0.0, 0.0, 0.1744], ["N", 0.1667, 0.3333, 0.1744], ["N", 0.3333, 0.6667, 0.1744], ["N", 0.3333, 0.1667, 0.1744], ["N", 0.5, 0.5, 0.1744], ["N", 0.6667, 0.8333, 0.1744], ["N", 0.5, 0.0, 0.1744], ["N", 0.6667, 0.3333, 0.1744], ["N", 0.8333, 0.6667, 0.1744], ["N", 0.8333, 0.1667, 0.1744], ["Ga", 0.0, 0.5, 0.2149], ["Ga", 0.1667, 0.8333, 0.2149], ["Ga", 0.0, 0.0, 0.2149], ["Ga", 0.1667, 0.3333, 0.2149], ["Ga", 0.3333, 0.6667, 0.2149], ["Ga", 0.3333, 0.1667, 0.2149], ["Ga", 0.5, 0.5, 0.2149], ["Ga", 0.6667, 0.8333, 0.2149], ["Ga", 0.5, 0.0, 0.2149], ["Ga", 0.6667, 0.3333, 0.2149], ["Ga", 0.8333, 0.6667, 0.2149], ["Ga", 0.8333, 0.1667, 0.2149], ["N", 0.1667, 0.6667, 0.2282], ["N", 0.3333, 1.0, 0.2282], ["N", 0.1667, 0.1667, 0.2282], ["N", 0.3333, 0.5, 0.2282], ["N", 0.5, 0.8333, 0.2282], ["N", 0.5, 0.3333, 0.2282], ["N", 0.6667, 0.6667, 0.2282], ["N", 0.8333, 1.0, 0.2282], ["N", 0.6667, 0.1667, 0.2282], ["N", 0.8333, 0.5, 0.2282], ["N", 0.0, 0.8333, 0.2282], ["N", 1.0, 0.3333, 0.2282], ["H", 0.3333, 1.0, 0.2493], ["H", 0.1667, 0.1667, 0.2493], ["H", 0.3333, 0.5, 0.2493], ["H", 0.5, 0.8333, 0.2493], ["H", 0.6667, 0.6667, 0.2493], ["H", 0.6667, 0.1667, 0.2493], ["H", 0.8333, 0.5, 0.2493], ["H", 0.0, 0.8333, 0.2493], ["H", 1.0, 0.3333, 0.2493], ["O", 0.486, 0.6547, 0.6881], ["O", 0.1018, 0.1872, 0.7215], ["O", 0.4873, 0.421, 0.6651], ["O", 0.3959, 0.3564, 0.925], ["Si", 0.3978, 0.7015, 0.9097], ["O", 0.9407, 0.3246, 0.71], ["O", 0.3367, 0.7581, 0.9343], ["O", 0.3139, 0.4922, 0.7855], ["O", 0.8452, 0.6553, 0.7422], ["O", 0.1846, 0.2505, 0.8537], ["O", 0.3521, 0.9962, 0.9172], ["Sn", 0.9741, 0.3576, 0.7973], ["Si", 0.0401, 0.7542, 0.8651], ["O", 0.9245, 0.2893, 0.9248], ["Si", 0.7475, 0.3234, 0.6391], ["O", 0.0716, 0.7521, 0.7083], ["Si", 0.3442, 0.0126, 0.8838], ["Sn", 0.1077, 0.3623, 0.7339], ["O", 0.3554, 0.203, 0.8237], ["Si", 0.9669, 0.1801, 0.9126], ["O", 0.6185, 0.5341, 0.7105], ["Si", 0.4831, 0.3747, 0.6329], ["O", 0.5123, 0.7027, 0.8058], ["O", 0.6656, 0.3838, 0.7488], ["Si", 0.8292, 0.9906, 0.9541], ["O", 0.8127, 0.4025, 0.6684], ["O", 0.5219, 0.8338, 0.894], ["O", 0.321, 0.7585, 0.7008], ["O", 0.9316, 0.6785, 0.8918], ["O", 0.1053, 0.7685, 0.7614], ["O", 0.7063, 0.681, 0.6634], ["O", 0.5038, 0.5081, 0.6159], ["O", 0.9297, 0.1403, 0.6116], ["O", 0.3215, 0.4437, 0.7336], ["O", 0.9572, 0.9627, 0.9652], ["O", 0.6687, 0.9288, 0.8483], ["O", 0.2506, 0.5541, 0.8311], ["Si", 0.254, 0.2666, 0.9431], ["Si", 0.0177, 0.1885, 0.8495], ["O", 0.9572, 0.7975, 0.8442], ["O", 0.7764, 0.798, 0.7967], ["Si", 0.3437, 0.6276, 0.8036], ["O", 0.6519, 0.1174, 0.7481], ["O", 0.036, 0.5556, 0.7949], ["Si", 0.6122, 0.4953, 0.8477], ["O", 0.9564, 0.1792, 0.88], ["O", 0.6618, 0.6581, 0.8499], ["O", 0.5282, 0.89, 0.6636], ["Si", 0.7803, 0.5336, 0.8972], ["Sn", 0.8024, 0.8473, 0.8373], ["O", 0.1634, 0.381, 0.6174], ["O", 0.2354, 0.3693, 0.9647], ["O", 0.2736, 0.1523, 0.9613], ["O", 0.4101, 0.3309, 0.7742], ["O", 0.87, 0.1382, 0.968], ["Si", 0.5238, 0.5145, 0.9307], ["Si", 0.6858, 0.5345, 0.7398], ["Si", 0.1664, 0.712, 0.6887], ["Si", 0.3295, 0.252, 0.8539], ["Si", 0.5285, 0.9016, 0.8635], ["Si", 0.2356, 0.9397, 0.6486], ["O", 0.6634, 0.5602, 0.9123], ["O", 0.6707, 0.1558, 0.6441], ["O", 0.3838, 0.7949, 0.8469], ["Si", 0.0218, 0.0088, 0.6636], ["O", 0.8473, 0.3689, 0.6111], ["O", 0.1888, 0.9308, 0.6166], ["O", 0.9525, 0.0405, 0.8343], ["Si", 0.5234, 0.0072, 0.6446], ["O", 0.716, 0.4646, 0.8671], ["O", 0.4856, 0.0241, 0.8701], ["O", 0.5842, 0.9029, 0.7144], ["O", 0.1322, 0.5522, 0.7444], ["Si", 0.2443, 0.6507, 0.856], ["Si", 0.0098, 0.7774, 0.737], ["Si", 0.7737, 0.759, 0.6342], ["O", 0.8373, 0.03, 0.7368], ["O", 0.0961, 0.6483, 0.8548], ["Si", 0.6311, 0.7482, 0.7822], ["O", 0.9661, 0.3097, 0.6551], ["Sn", 0.0142, 0.8397, 0.9373], ["O", 0.0856, 0.548, 0.6823], ["O", 0.8193, 0.443, 0.917], ["O", 0.1562, 0.9921, 0.669], ["O", 0.1892, 0.7823, 0.6584], ["Si", 0.5712, 0.5728, 0.6812], ["O", 0.0067, 0.4922, 0.9602], ["O", 0.4589, 0.6141, 0.9243], ["O", 0.1973, 0.855, 0.9611], ["O", 0.7844, 0.3018, 0.7875], ["O", 0.1889, 0.884, 0.8761], ["O", 0.5662, 0.526, 0.963], ["O", 0.5807, 0.5903, 0.7617], ["O", 0.8514, 0.0181, 0.9214], ["Si", 0.1422, 0.6485, 0.7704], ["O", 0.7416, 0.3071, 0.9637], ["Si", 0.4727, 0.2883, 0.8006], ["O", 0.0108, 0.9238, 0.738], ["Si", 0.6601, 0.2473, 0.7661], ["O", 0.8914, 0.6812, 0.9625], ["O", 0.1175, 0.2012, 0.923], ["Si", 0.6759, 0.9856, 0.7407], ["O", 0.483, 0.9414, 0.6143], ["O", 0.9214, 0.9029, 0.64], ["O", 0.985, 0.298, 0.8339], ["O", 0.6194, 0.8641, 0.7644], ["O", 0.9274, 0.9737, 0.6911], ["Si", 0.3958, 0.4577, 0.7623], ["Si", 0.3461, 0.9045, 0.9435], ["O", 0.818, 0.6614, 0.6169], ["Si", 0.478, 0.7978, 0.6915], ["O", 0.3558, 0.2309, 0.6208], ["Si", 0.95, 0.3955, 0.6806], ["O", 0.2965, 0.7211, 0.7857], ["O", 0.5231, 0.1899, 0.7859], ["O", 0.0384, 0.275, 0.7704], ["O", 0.2725, 0.612, 0.8871], ["O", 0.3393, 0.1523, 0.8772], ["O", 0.6792, 0.8089, 0.6176], ["O", 0.6822, 0.8612, 0.9638], ["O", 0.6256, 0.3546, 0.6256], ["O", 0.09, 0.168, 0.6531], ["Si", 0.8722, 0.3819, 0.9419], ["O", 0.5969, 0.4284, 0.8163], ["Si", 0.9718, 0.0323, 0.7225], ["Si", 0.039, 0.253, 0.6343], ["O", 0.4018, 0.0379, 0.6552], ["O", 0.4762, 0.9939, 0.9634], ["O", 0.454, 0.4099, 0.8601]]}, "structure_after_r2scan": {"lattice_angstrom": [[9.567, 5.524, 0.0], [-9.567, 5.524, 0.0], [0.0, 0.0, 48.337]], "sites_fractional": [["Ga", 0.9837, 0.4866, 0.5816], ["Ga", 0.1677, 0.8487, 0.5828], ["Ga", 0.9919, 0.014, 0.5817], ["Ga", 0.1695, 0.3424, 0.5804], ["Ga", 0.3317, 0.6703, 0.5758], ["Ga", 0.3363, 0.1724, 0.5837], ["Ga", 0.5042, 0.5054, 0.5784], ["Ga", 0.6653, 0.8302, 0.5805], ["Ga", 0.4992, 0.9985, 0.5792], ["Ga", 0.669, 0.3397, 0.5812], ["Ga", 0.8321, 0.6717, 0.5797], ["Ga", 0.8425, 0.1729, 0.5818], ["N", 0.1587, 0.668, 0.5716], ["N", 0.3364, 0.0073, 0.5672], ["N", 0.1685, 0.1715, 0.5691], ["N", 0.3351, 0.5055, 0.5664], ["N", 0.5, 0.8316, 0.5658], ["N", 0.5019, 0.3345, 0.5669], ["N", 0.6672, 0.6687, 0.5651], ["N", 0.8248, 0.9989, 0.566], ["N", 0.6697, 0.1699, 0.5693], ["N", 0.832, 0.5047, 0.5668], ["N", 0.9998, 0.8448, 0.5686], ["N", 0.0025, 0.3378, 0.5657], ["Ga", 0.1636, 0.6668, 0.5275], ["Ga", 0.3339, 0.002, 0.5273], ["Ga", 0.1672, 0.1666, 0.5279], ["Ga", 0.3336, 0.4996, 0.5261], ["Ga", 0.5019, 0.8339, 0.5259], ["Ga", 0.5002, 0.3325, 0.5271], ["Ga", 0.6671, 0.6674, 0.5261], ["Ga", 0.8324, 0.9996, 0.5266], ["Ga", 0.6679, 0.1675, 0.5278], ["Ga", 0.8325, 0.5005, 0.5268], ["Ga", 0.9997, 0.8356, 0.5278], ["Ga", 1.0, 0.3334, 0.5264], ["N", 0.0, 0.5, 0.5135], ["N", 0.1667, 0.8333, 0.5135], ["N", 0.0, 0.0, 0.5135], ["N", 0.1667, 0.3333, 0.5135], ["N", 0.3333, 0.6667, 0.5135], ["N", 0.3333, 0.1667, 0.5135], ["N", 0.5, 0.5, 0.5135], ["N", 0.6667, 0.8333, 0.5135], ["N", 0.5, 0.0, 0.5135], ["N", 0.6667, 0.3333, 0.5135], ["N", 0.8333, 0.6667, 0.5135], ["N", 0.8333, 0.1667, 0.5135], ["Ga", 0.0, 0.5, 0.473], ["Ga", 0.1667, 0.8333, 0.473], ["Ga", 0.0, 0.0, 0.473], ["Ga", 0.1667, 0.3333, 0.473], ["Ga", 0.3333, 0.6667, 0.473], ["Ga", 0.3333, 0.1667, 0.473], ["Ga", 0.5, 0.5, 0.473], ["Ga", 0.6667, 0.8333, 0.473], ["Ga", 0.5, 0.0, 0.473], ["Ga", 0.6667, 0.3333, 0.473], ["Ga", 0.8333, 0.6667, 0.473], ["Ga", 0.8333, 0.1667, 0.473], ["N", 0.1667, 0.6667, 0.4598], ["N", 0.3333, 1.0, 0.4598], ["N", 0.1667, 0.1667, 0.4598], ["N", 0.3333, 0.5, 0.4598], ["N", 0.5, 0.8333, 0.4598], ["N", 0.5, 0.3333, 0.4598], ["N", 0.6667, 0.6667, 0.4598], ["N", 0.8333, 1.0, 0.4598], ["N", 0.6667, 0.1667, 0.4598], ["N", 0.8333, 0.5, 0.4598], ["N", 0.0, 0.8333, 0.4598], ["N", 1.0, 0.3333, 0.4598], ["Ga", 0.1667, 0.6667, 0.4193], ["Ga", 0.3333, 1.0, 0.4193], ["Ga", 0.1667, 0.1667, 0.4193], ["Ga", 0.3333, 0.5, 0.4193], ["Ga", 0.5, 0.8333, 0.4193], ["Ga", 0.5, 0.3333, 0.4193], ["Ga", 0.6667, 0.6667, 0.4193], ["Ga", 0.8333, 1.0, 0.4193], ["Ga", 0.6667, 0.1667, 0.4193], ["Ga", 0.8333, 0.5, 0.4193], ["Ga", 0.0, 0.8333, 0.4193], ["Ga", 1.0, 0.3333, 0.4193], ["N", 0.0, 0.5, 0.406], ["N", 0.1667, 0.8333, 0.406], ["N", 0.0, 0.0, 0.406], ["N", 0.1667, 0.3333, 0.406], ["N", 0.3333, 0.6667, 0.406], ["N", 0.3333, 0.1667, 0.406], ["N", 0.5, 0.5, 0.406], ["N", 0.6667, 0.8333, 0.406], ["N", 0.5, 0.0, 0.406], ["N", 0.6667, 0.3333, 0.406], ["N", 0.8333, 0.6667, 0.406], ["N", 0.8333, 0.1667, 0.406], ["Ga", 0.0, 0.5, 0.3655], ["Ga", 0.1667, 0.8333, 0.3655], ["Ga", 0.0, 0.0, 0.3655], ["Ga", 0.1667, 0.3333, 0.3655], ["Ga", 0.3333, 0.6667, 0.3655], ["Ga", 0.3333, 0.1667, 0.3655], ["Ga", 0.5, 0.5, 0.3655], ["Ga", 0.6667, 0.8333, 0.3655], ["Ga", 0.5, 0.0, 0.3655], ["Ga", 0.6667, 0.3333, 0.3655], ["Ga", 0.8333, 0.6667, 0.3655], ["Ga", 0.8333, 0.1667, 0.3655], ["N", 0.1667, 0.6667, 0.3523], ["N", 0.3333, 1.0, 0.3523], ["N", 0.1667, 0.1667, 0.3523], ["N", 0.3333, 0.5, 0.3523], ["N", 0.5, 0.8333, 0.3523], ["N", 0.5, 0.3333, 0.3523], ["N", 0.6667, 0.6667, 0.3523], ["N", 0.8333, 1.0, 0.3523], ["N", 0.6667, 0.1667, 0.3523], ["N", 0.8333, 0.5, 0.3523], ["N", 0.0, 0.8333, 0.3523], ["N", 1.0, 0.3333, 0.3523], ["H", 0.3333, 1.0, 0.3312], ["H", 0.1667, 0.1667, 0.3312], ["H", 0.3333, 0.5, 0.3312], ["H", 0.5, 0.8333, 0.3312], ["H", 0.6667, 0.6667, 0.3312], ["H", 0.6667, 0.1667, 0.3312], ["H", 0.8333, 0.5, 0.3312], ["H", 0.0, 0.8333, 0.3312], ["H", 1.0, 0.3333, 0.3312], ["Ga", 0.9979, 0.4981, 0.9978], ["Ga", 0.171, 0.8371, 0.0006], ["Ga", 0.9981, 0.9987, 0.0008], ["Ga", 0.1663, 0.3328, 0.9994], ["Ga", 0.3351, 0.6635, 0.006], ["Ga", 0.328, 0.1676, 0.9975], ["Ga", 0.5041, 0.4997, 0.9994], ["Ga", 0.6687, 0.8307, 0.0005], ["Ga", 0.4983, 0.9978, 0.001], ["Ga", 0.6769, 0.3283, 0.9976], ["Ga", 0.831, 0.6612, 0.0005], ["Ga", 0.8371, 0.1623, 0.0012], ["N", 0.1676, 0.6671, 0.0119], ["N", 0.3324, 0.0037, 0.0131], ["N", 0.163, 0.165, 0.0134], ["N", 0.3369, 0.4987, 0.0141], ["N", 0.5012, 0.8311, 0.0136], ["N", 0.504, 0.3288, 0.0106], ["N", 0.6687, 0.6658, 0.0139], ["N", 0.8326, 0.9927, 0.0157], ["N", 0.6673, 0.1594, 0.0133], ["N", 0.8341, 0.4969, 0.0135], ["N", 0.0023, 0.8317, 0.0126], ["N", 0.0021, 0.3361, 0.0129], ["Ga", 0.1648, 0.6662, 0.0539], ["Ga", 0.3331, 0.0016, 0.0535], ["Ga", 0.1661, 0.1663, 0.0535], ["Ga", 0.3341, 0.4982, 0.0544], ["Ga", 0.5021, 0.8345, 0.0544], ["Ga", 0.501, 0.3321, 0.0522], ["Ga", 0.6672, 0.6669, 0.0537], ["Ga", 0.8335, 0.9992, 0.0547], ["Ga", 0.6672, 0.1664, 0.0535], ["Ga", 0.8329, 0.499, 0.0534], ["Ga", 0.9997, 0.8333, 0.0535], ["Ga", 0.0006, 0.334, 0.0532], ["N", 0.0, 0.5, 0.067], ["N", 0.1667, 0.8333, 0.067], ["N", 0.0, 0.0, 0.067], ["N", 0.1667, 0.3333, 0.067], ["N", 0.3333, 0.6667, 0.067], ["N", 0.3333, 0.1667, 0.067], ["N", 0.5, 0.5, 0.067], ["N", 0.6667, 0.8333, 0.067], ["N", 0.5, 0.0, 0.067], ["N", 0.6667, 0.3333, 0.067], ["N", 0.8333, 0.6667, 0.067], ["N", 0.8333, 0.1667, 0.067], ["Ga", 0.0, 0.5, 0.1075], ["Ga", 0.1667, 0.8333, 0.1075], ["Ga", 0.0, 0.0, 0.1075], ["Ga", 0.1667, 0.3333, 0.1075], ["Ga", 0.3333, 0.6667, 0.1075], ["Ga", 0.3333, 0.1667, 0.1075], ["Ga", 0.5, 0.5, 0.1075], ["Ga", 0.6667, 0.8333, 0.1075], ["Ga", 0.5, 0.0, 0.1075], ["Ga", 0.6667, 0.3333, 0.1075], ["Ga", 0.8333, 0.6667, 0.1075], ["Ga", 0.8333, 0.1667, 0.1075], ["N", 0.1667, 0.6667, 0.1207], ["N", 0.3333, 1.0, 0.1207], ["N", 0.1667, 0.1667, 0.1207], ["N", 0.3333, 0.5, 0.1207], ["N", 0.5, 0.8333, 0.1207], ["N", 0.5, 0.3333, 0.1207], ["N", 0.6667, 0.6667, 0.1207], ["N", 0.8333, 1.0, 0.1207], ["N", 0.6667, 0.1667, 0.1207], ["N", 0.8333, 0.5, 0.1207], ["N", 0.0, 0.8333, 0.1207], ["N", 1.0, 0.3333, 0.1207], ["Ga", 0.1667, 0.6667, 0.1612], ["Ga", 0.3333, 1.0, 0.1612], ["Ga", 0.1667, 0.1667, 0.1612], ["Ga", 0.3333, 0.5, 0.1612], ["Ga", 0.5, 0.8333, 0.1612], ["Ga", 0.5, 0.3333, 0.1612], ["Ga", 0.6667, 0.6667, 0.1612], ["Ga", 0.8333, 1.0, 0.1612], ["Ga", 0.6667, 0.1667, 0.1612], ["Ga", 0.8333, 0.5, 0.1612], ["Ga", 0.0, 0.8333, 0.1612], ["Ga", 1.0, 0.3333, 0.1612], ["N", 0.0, 0.5, 0.1744], ["N", 0.1667, 0.8333, 0.1744], ["N", 0.0, 0.0, 0.1744], ["N", 0.1667, 0.3333, 0.1744], ["N", 0.3333, 0.6667, 0.1744], ["N", 0.3333, 0.1667, 0.1744], ["N", 0.5, 0.5, 0.1744], ["N", 0.6667, 0.8333, 0.1744], ["N", 0.5, 0.0, 0.1744], ["N", 0.6667, 0.3333, 0.1744], ["N", 0.8333, 0.6667, 0.1744], ["N", 0.8333, 0.1667, 0.1744], ["Ga", 0.0, 0.5, 0.2149], ["Ga", 0.1667, 0.8333, 0.2149], ["Ga", 0.0, 0.0, 0.2149], ["Ga", 0.1667, 0.3333, 0.2149], ["Ga", 0.3333, 0.6667, 0.2149], ["Ga", 0.3333, 0.1667, 0.2149], ["Ga", 0.5, 0.5, 0.2149], ["Ga", 0.6667, 0.8333, 0.2149], ["Ga", 0.5, 0.0, 0.2149], ["Ga", 0.6667, 0.3333, 0.2149], ["Ga", 0.8333, 0.6667, 0.2149], ["Ga", 0.8333, 0.1667, 0.2149], ["N", 0.1667, 0.6667, 0.2282], ["N", 0.3333, 1.0, 0.2282], ["N", 0.1667, 0.1667, 0.2282], ["N", 0.3333, 0.5, 0.2282], ["N", 0.5, 0.8333, 0.2282], ["N", 0.5, 0.3333, 0.2282], ["N", 0.6667, 0.6667, 0.2282], ["N", 0.8333, 1.0, 0.2282], ["N", 0.6667, 0.1667, 0.2282], ["N", 0.8333, 0.5, 0.2282], ["N", 0.0, 0.8333, 0.2282], ["N", 1.0, 0.3333, 0.2282], ["H", 0.3333, 1.0, 0.2493], ["H", 0.1667, 0.1667, 0.2493], ["H", 0.3333, 0.5, 0.2493], ["H", 0.5, 0.8333, 0.2493], ["H", 0.6667, 0.6667, 0.2493], ["H", 0.6667, 0.1667, 0.2493], ["H", 0.8333, 0.5, 0.2493], ["H", 0.0, 0.8333, 0.2493], ["H", 1.0, 0.3333, 0.2493], ["O", 0.487, 0.651, 0.6873], ["O", 0.1055, 0.1866, 0.7212], ["O", 0.5005, 0.4226, 0.6646], ["O", 0.3905, 0.362, 0.9247], ["Si", 0.3851, 0.703, 0.9077], ["O", 0.9433, 0.3225, 0.7105], ["O", 0.3097, 0.7551, 0.9303], ["O", 0.3153, 0.4981, 0.7859], ["O", 0.8475, 0.6525, 0.7422], ["O", 0.1898, 0.2645, 0.8525], ["O", 0.363, 0.0177, 0.9194], ["Sn", 0.9815, 0.3677, 0.796], ["Si", 0.0447, 0.7756, 0.8691], ["O", 0.9246, 0.2936, 0.9264], ["Si", 0.7533, 0.3168, 0.6378], ["O", 0.0618, 0.7317, 0.7058], ["Si", 0.3488, 0.0319, 0.8862], ["Sn", 0.1117, 0.3607, 0.7339], ["O", 0.3671, 0.2125, 0.8258], ["Si", 0.9682, 0.188, 0.9125], ["O", 0.623, 0.5381, 0.7106], ["Si", 0.4937, 0.3749, 0.6323], ["O", 0.5122, 0.7117, 0.8059], ["O", 0.6623, 0.3826, 0.7485], ["Si", 0.838, 0.9852, 0.9518], ["O", 0.8205, 0.3927, 0.6671], ["O", 0.511, 0.8401, 0.8936], ["O", 0.3197, 0.7525, 0.6994], ["O", 0.9389, 0.7077, 0.9015], ["O", 0.1113, 0.7734, 0.7581], ["O", 0.7131, 0.6855, 0.6635], ["O", 0.5095, 0.5065, 0.6155], ["O", 0.9429, 0.1383, 0.61], ["O", 0.3259, 0.4422, 0.7345], ["O", 0.9634, 0.9415, 0.9591], ["O", 0.6606, 0.9407, 0.8486], ["O", 0.2453, 0.5725, 0.8295], ["Si", 0.25, 0.2695, 0.9432], ["Si", 0.0222, 0.2036, 0.8493], ["O", 0.9453, 0.8102, 0.8522], ["O", 0.7766, 0.8028, 0.7987], ["Si", 0.3445, 0.6378, 0.8021], ["O", 0.6512, 0.1177, 0.7478], ["O", 0.0414, 0.5652, 0.7933], ["Si", 0.6178, 0.5122, 0.8486], ["O", 0.9645, 0.2016, 0.8801], ["O", 0.6549, 0.6714, 0.8505], ["O", 0.5327, 0.8864, 0.6633], ["Si", 0.7743, 0.5449, 0.9004], ["Sn", 0.7933, 0.8614, 0.8384], ["O", 0.1662, 0.3833, 0.6169], ["O", 0.2245, 0.3695, 0.9641], ["O", 0.274, 0.1576, 0.9612], ["O", 0.416, 0.3386, 0.7767], ["O", 0.9036, 0.1302, 0.9689], ["Si", 0.5107, 0.5209, 0.9316], ["Si", 0.6875, 0.5354, 0.7399], ["Si", 0.1645, 0.6986, 0.6869], ["Si", 0.3341, 0.2651, 0.8548], ["Si", 0.521, 0.9145, 0.8638], ["Si", 0.2346, 0.9298, 0.6485], ["O", 0.6571, 0.5698, 0.9146], ["O", 0.6691, 0.1487, 0.6421], ["O", 0.3734, 0.8131, 0.8475], ["Si", 0.0287, 0.0078, 0.6617], ["O", 0.86, 0.3591, 0.6112], ["O", 0.1909, 0.9289, 0.6166], ["O", 0.9506, 0.0505, 0.8359], ["Si", 0.5223, 0.0002, 0.6442], ["O", 0.7345, 0.4997, 0.8687], ["O", 0.4852, 0.0407, 0.8713], ["O", 0.5792, 0.8979, 0.7148], ["O", 0.1353, 0.5513, 0.7433], ["Si", 0.2377, 0.6633, 0.855], ["Si", 0.0092, 0.7726, 0.734], ["Si", 0.777, 0.7592, 0.6338], ["O", 0.8374, 0.0313, 0.7342], ["O", 0.0894, 0.6648, 0.8576], ["Si", 0.6336, 0.7529, 0.7828], ["O", 0.9697, 0.2867, 0.6567], ["Sn", 0.9886, 0.7872, 0.9418], ["O", 0.0937, 0.5353, 0.6797], ["O", 0.8177, 0.4501, 0.9176], ["O", 0.1519, 0.9766, 0.6694], ["O", 0.1864, 0.7697, 0.6567], ["Si", 0.5773, 0.5742, 0.6808], ["O", 0.0024, 0.5078, 0.96], ["O", 0.4479, 0.6198, 0.9231], ["O", 0.1787, 0.8521, 0.9587], ["O", 0.7925, 0.3083, 0.7858], ["O", 0.1902, 0.898, 0.8816], ["O", 0.5468, 0.5354, 0.9637], ["O", 0.584, 0.5951, 0.7624], ["O", 0.8487, 0.0235, 0.9196], ["Si", 0.1463, 0.6538, 0.7681], ["O", 0.7425, 0.3023, 0.964], ["Si", 0.4834, 0.2978, 0.8024], ["O", 0.0064, 0.9167, 0.733], ["Si", 0.662, 0.2491, 0.7659], ["O", 0.8445, 0.6442, 0.963], ["O", 0.1154, 0.2005, 0.9225], ["Si", 0.6771, 0.9869, 0.74], ["O", 0.4774, 0.9338, 0.614], ["O", 0.9273, 0.9037, 0.6379], ["O", 0.9879, 0.3098, 0.8331], ["O", 0.6288, 0.87, 0.7645], ["O", 0.9305, 0.9878, 0.6879], ["Si", 0.3992, 0.4614, 0.7634], ["Si", 0.3366, 0.9026, 0.9423], ["O", 0.8181, 0.6587, 0.6167], ["Si", 0.4784, 0.7938, 0.6911], ["O", 0.3693, 0.2296, 0.6203], ["Si", 0.9551, 0.3837, 0.68], ["O", 0.3019, 0.73, 0.7829], ["O", 0.5322, 0.1984, 0.7876], ["O", 0.0433, 0.2769, 0.7706], ["O", 0.2663, 0.6117, 0.8847], ["O", 0.3336, 0.1644, 0.8791], ["O", 0.6822, 0.8086, 0.6171], ["O", 0.6918, 0.8627, 0.9631], ["O", 0.6378, 0.3571, 0.6242], ["O", 0.1116, 0.1644, 0.6494], ["Si", 0.8713, 0.3871, 0.9425], ["O", 0.6071, 0.44, 0.8182], ["Si", 0.972, 0.0335, 0.72], ["Si", 0.0499, 0.2495, 0.6337], ["O", 0.4002, 0.0281, 0.6556], ["O", 0.4558, 0.9644, 0.9648], ["O", 0.4622, 0.4203, 0.8618]]}, "definitions": "The barrier for holes is the channel's valence edge less the insulator's, and that for electrons is the insulator's conduction edge less the channel's. By our own rule, the glass's valence edge passes over one filled level for every 20 anions, which in oxides usually puts it 0.2 to 0.7 eV under the highest, and with nitrogen can put it further. Its conduction edge passes over up to as many empty levels that are spread over fewer than ten atoms.", "run_times": ["r²SCAN and HSE06 on the channel's crystal (4 atoms): 11 s on 16 vCPUs (Intel Xeon).", "melt, quench and vibrations of the glass with PET-MAD, 6 runs (117 atoms): 1,488 to 1,783 s each on 4 vCPUs (Intel Xeon).", "r²SCAN relaxation of the glass in the DFT code, 6 runs (117 atoms): 205 to 580 s each on 16 vCPUs (AMD EPYC, Intel Xeon).", "levels of the glass in the DFT code, once with HSE06 and twice with dielectric-dependent PBE0, 6 runs (117 atoms): 222 to 464 s each on 16 vCPUs (AMD EPYC).", "melt and quench of the insulator on the channel with PET-MAD, 10 runs (297 atoms): 711 to 2,022 s each on 16 vCPUs (AMD EPYC, Intel Xeon).", "r²SCAN relaxation of the stack in the DFT code, 10 runs (387 atoms): 517 to 1,446 s each on 16 vCPUs (AMD EPYC, Intel Xeon)."]}